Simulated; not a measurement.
{"material": "P-3m1 Ni₂In₃(0001) on P6₃/mmc Cr₂AlC(0001)", "family": "joints between two conductors", "design": {"substrate": "Cr2AlC", "film": "Ni2In3", "fit": 1}, "method": "One abrupt interface between two stoichiometric slabs in vacuum, at 0 K, with the film strained to the substrate. Indices are on the axes of each space group's standard setting. Each crystal was relaxed beforehand in r²SCAN+rVV10 in VASP. The learned potential PET-MAD ranked its faces and endings, and with D3 chose the arrangement, and but for magnetic metals and some other magnets set the film's thinning and inner displacements and each slab's far face, which DFT holds as they are. r²SCAN+rVV10 in our DFT code (PAW, 480 eV, dipole correction) relaxed up to 6 Å on each side of the interface, and the same atoms of each slab alone, for up to three pairs of endings. The values are those of the pair with the highest work of separation less the cost of its two cuts, which is the potential's less what the bare slabs gain in DFT.", "check_against_measurements": {"summary": "The works were compared with published values for 30 pairs. The 6 pairs of solid elements, whose values rest on estimated surface energies, were 0.27 J/m² off (root mean square), but the 24 of a metal on a carbide, nitride or boride, mostly measured as liquid drops and then raised by 28% (the median by which the solid metals' calculated surface energies exceed their liquids' measured surface tensions), were 1.3 J/m² too high on average, and their differences hardly beat predicting none (1.15 against 1.26 J/m²). The work functions of 41 faces, nearly all of elements, were 0.31 eV off, and 0.11 eV too low on average. Works between other compounds, and the distance, are unchecked. About a fifth of the library was added after this comparison: most of its magnets, ordered alloys and semimetals, every crystal of over 24 atoms, and those with Pr, Nd or a noble gas.", "properties": {"work of separation": {"bar": "missed, with an error in a change of 1.18 J/m², against a bar of 0.45 and 1.44 for predicting no change", "least_change_taken_as_resolved": "1.45 J/m²"}, "contact potential": {"bar": "missed, with an error in a change of 0.41 eV, against a bar of 0.30 and 0.82 for predicting no change", "least_change_taken_as_resolved": "0.45 eV"}}}, "warnings": ["Cr₂AlC is taken to have no magnetic order, and so has no spin here, whether or not r²SCAN would give it a moment.", "Nothing tests how far the two crystals would react in time, or whether this interface could be grown. Other faces, endings or oxygen contents can give very different values."], "caution": "Some of these results are doubtful; see the notes after them.", "substrate": {"formula": "Cr2AlC", "space_group": "P6_3/mmc", "lattice_lengths_A": [2.824, 2.824, 12.603], "face": "(0001)", "cells_in_the_ending": 1, "outer_planes_before_relaxing": "Cr, C at 1.1 Å, Cr at 2.1 Å", "on_the_relaxed_bare_face": "each element's outermost atom lies at a depth of 0.0 Å for Cr, 1.0 Å for C and 4.2 Å for Al", "bare_work_function_eV": 4.72}, "film": {"formula": "Ni2In3", "space_group": "P-3m1", "lattice_lengths_A": [4.377, 4.377, 5.264], "face": "(0001)", "cells_in_the_ending": 1, "outer_planes_before_relaxing": "In, Ni at 1.1 Å, In at 1.9 Å, Ni at 2.6 Å", "on_the_relaxed_bare_face": "each element's outermost atom lies at a depth of 0.0 Å for In and 1.1 Å for Ni", "note": "The lattice lengths are the unstrained crystal's, and the bare levels the strained film's.", "bare_work_function_eV": 4.33}, "fit": "3 cells of Ni₂In₃(0001) on 7 of Cr₂AlC(0001), with [1-100] along [5-4-10], in 48.4 Å² and 101 atoms; the film is strained by −1.4% and −1.4% in the plane and +1.1% along its normal", "values": {"work_of_separation_J_per_m2": 3.1, "shortest_distance_across_A": 2.57, "contact_potential_eV": -0.39}, "standard_errors": {}, "definitions": {"work_of_separation_J_per_m2": "The energy to part the interface into two relaxed slabs, with the film still strained.", "shortest_distance_across_A": "The shortest distance between an atom of the substrate and one of the film.", "contact_potential_eV": "The film's work function less the substrate's, on the bare faces that join."}, "search": ["the learned potential PET-MAD, with D3's dispersion, relaxed 32 placings of 2 pairs of endings, and has a work of separation of 3.12 J/m² for this one", "Cr₂AlC ends, before relaxing and in one cell of its face, in Cr, C at 1.1 Å, Cr at 2.1 Å", "Ni₂In₃ ends, before relaxing and in one cell of its face, in In, Ni at 1.1 Å, In at 1.9 Å, Ni at 2.6 Å"], "other_endings": ["in the same DFT with Cr₂AlC ending in Al, Cr at 2.1 Å, which ranks 1.09 J/m² behind: contact potential −0.16 eV and work of separation 1.97 J/m², with a bare work function of 4.49 eV for Cr₂AlC and In–Al nearest across (its joined cell's furthest atom, of Al, moved 0.28 Å)"], "bonding": "shortest distance across 2.57 Å (In–Cr, the film's atom first); contacts within 1.17 times their covalent radii and 0.7 Å of both atoms' shortest: In–Cr 18.6 per nm² at 2.57–3.05 Å, Ni–Cr 6.2 per nm² at 2.58–2.59 Å", "structure": {"cell_A": [[-1.412, 7.338, 0.0], [-5.648, -4.892, 0.0], [0.0, 0.0, 40.32]], "symbols": "Al Cr C Cr Al Cr C Cr Al Cr C Cr Al Cr C Cr Al Cr C Cr Al Cr C Cr Al Cr C Cr Al Cr C Cr Al Cr C Cr Al Cr C Cr Al Cr C Cr Al Cr C Cr Al Cr C Cr Al Cr C Cr In Ni In Ni In In Ni In Ni In In Ni In Ni In In Ni In Ni In In Ni In Ni In In Ni In Ni In In Ni In Ni In In Ni In Ni In In Ni In Ni In", "substrate_atoms": 56, "positions_from_the_learned_potential_A": [[-4.24, -0.81, 6.58], [-2.82, -1.63, 8.75], [-4.24, -2.44, 9.81], [-4.24, -0.81, 10.89], [-2.84, -1.62, 12.99], [-4.24, -0.79, 15.13], [-4.25, -2.43, 16.16], [-2.74, -1.7, 17.14], [-5.65, 1.64, 6.58], [-4.24, 0.82, 8.75], [-5.65, 0.0, 9.81], [-5.65, 1.63, 10.89], [-4.24, 0.82, 13.0], [-5.62, 1.61, 15.13], [-5.64, -0.01, 16.25], [-4.24, 0.81, 17.39], [-2.83, 1.64, 6.58], [-1.41, 0.82, 8.75], [-2.82, 0.0, 9.81], [-2.82, 1.63, 10.89], [-1.42, 0.83, 12.99], [-2.85, 1.61, 15.13], [-2.83, 0.01, 16.26], [-1.36, 0.8, 17.25], [-4.24, 4.08, 6.58], [-2.82, 3.26, 8.75], [-4.24, 2.45, 9.81], [-4.24, 4.08, 10.89], [-2.83, 3.25, 12.99], [-4.28, 4.04, 15.05], [-4.25, 2.43, 16.26], [-2.82, 3.36, 17.14], [-5.65, -3.26, 6.58], [-5.65, 3.26, 8.75], [-5.65, -4.89, 9.81], [-5.65, -3.26, 10.89], [-5.66, 3.25, 12.99], [-5.65, -3.26, 15.09], [-7.04, 2.44, 16.17], [-5.67, 3.31, 17.25], [-1.42, 4.08, 6.58], [-5.65, -1.63, 8.75], [-1.41, 2.45, 9.81], [-1.41, 4.08, 10.89], [-5.63, -1.63, 12.99], [-1.36, 4.05, 15.05], [-1.43, 2.43, 16.17], [-5.68, -1.67, 17.25], [-1.42, -0.81, 6.58], [-1.41, 5.71, 8.75], [-2.82, 4.9, 9.81], [-1.41, -0.81, 10.89], [-1.4, 5.71, 12.99], [-1.42, -0.76, 15.06], [-2.83, 4.89, 15.96], [-1.51, 5.66, 17.13], [-2.84, 4.88, 33.74], [-6.6, 1.62, 32.65], [-1.89, -0.01, 31.91], [-2.83, 4.88, 31.05], [-6.6, 1.62, 30.0], [-2.84, 4.88, 28.44], [-6.6, 1.62, 27.32], [-1.89, -0.01, 26.56], [-2.84, 4.88, 25.8], [-6.6, 1.62, 24.68], [-2.84, 4.88, 23.1], [-6.55, 1.65, 22.04], [-1.85, -0.16, 21.21], [-2.83, 4.89, 19.16], [-6.37, 1.74, 19.41], [-4.25, 0.8, 33.74], [-2.36, 2.43, 32.65], [-4.72, 3.25, 31.91], [-4.25, 0.81, 31.05], [-2.37, 2.44, 30.0], [-4.25, 0.81, 28.44], [-2.37, 2.44, 27.32], [-4.72, 3.25, 26.56], [-4.25, 0.81, 25.8], [-2.37, 2.44, 24.68], [-4.25, 0.81, 23.18], [-2.36, 2.38, 22.04], [-4.61, 3.37, 21.2], [-4.25, 0.81, 20.69], [-2.39, 2.18, 19.42], [-5.66, -3.27, 33.74], [-3.78, -1.64, 32.65], [-6.13, -0.82, 31.91], [-5.66, -3.27, 31.05], [-3.78, -1.64, 30.0], [-5.66, -3.27, 28.44], [-3.78, -1.64, 27.32], [-6.13, -0.82, 26.56], [-5.66, -3.27, 25.8], [-3.78, -1.64, 24.68], [-5.66, -3.27, 23.12], [-3.83, -1.61, 22.04], [-6.29, -0.79, 21.2], [-5.66, -3.27, 20.52], [-3.99, -1.5, 19.42]], "relaxed_positions_A": [[-4.24, -0.81, 6.58], [-2.82, -1.63, 8.75], [-4.24, -2.44, 9.81], [-4.24, -0.81, 10.89], [-2.84, -1.62, 12.97], [-4.24, -0.77, 15.11], [-4.24, -2.41, 16.13], [-2.71, -1.7, 17.08], [-5.65, 1.64, 6.58], [-4.24, 0.82, 8.75], [-5.65, 0.0, 9.81], [-5.65, 1.63, 10.89], [-4.24, 0.82, 12.98], [-5.61, 1.62, 15.11], [-5.64, -0.01, 16.23], [-4.24, 0.82, 17.3], [-2.83, 1.64, 6.58], [-1.41, 0.82, 8.75], [-2.82, 0.0, 9.81], [-2.82, 1.63, 10.89], [-1.42, 0.85, 12.96], [-2.85, 1.6, 15.11], [-2.82, 0.01, 16.23], [-1.34, 0.82, 17.19], [-4.24, 4.08, 6.58], [-2.82, 3.26, 8.75], [-4.24, 2.45, 9.81], [-4.24, 4.08, 10.89], [-2.83, 3.25, 12.97], [-4.29, 4.05, 15.02], [-4.25, 2.45, 16.23], [-2.81, 3.4, 17.08], [-5.65, -3.26, 6.58], [-5.65, 3.26, 8.75], [-5.65, -4.89, 9.81], [-5.65, -3.26, 10.89], [-5.66, 3.24, 12.96], [-5.65, -3.26, 15.07], [-7.03, 2.44, 16.13], [-5.68, 3.33, 17.19], [-1.42, 4.08, 6.58], [-5.65, -1.63, 8.75], [-1.41, 2.45, 9.81], [-1.41, 4.08, 10.89], [-5.62, -1.63, 12.96], [-1.36, 4.05, 15.02], [-1.43, 2.43, 16.13], [-5.68, -1.69, 17.19], [-1.42, -0.81, 6.58], [-1.41, 5.71, 8.75], [-2.82, 4.9, 9.81], [-1.41, -0.81, 10.89], [-1.39, 5.72, 12.97], [-1.41, -0.75, 15.02], [-2.82, 4.9, 15.88], [-1.54, 5.65, 17.08], [-2.83, 4.89, 33.66], [-6.59, 1.63, 32.57], [-1.89, -0.0, 31.83], [-2.83, 4.89, 30.96], [-6.59, 1.63, 29.92], [-2.83, 4.89, 28.36], [-6.6, 1.63, 27.23], [-1.89, 0.0, 26.47], [-2.83, 4.89, 25.72], [-6.6, 1.63, 24.59], [-2.83, 4.89, 23.0], [-6.54, 1.65, 21.94], [-1.82, -0.14, 21.08], [-2.83, 4.89, 19.19], [-6.34, 1.7, 19.32], [-4.24, 0.81, 33.66], [-2.36, 2.44, 32.57], [-4.71, 3.26, 31.83], [-4.24, 0.81, 30.96], [-2.36, 2.44, 29.92], [-4.24, 0.82, 28.36], [-2.36, 2.45, 27.23], [-4.71, 3.26, 26.47], [-4.24, 0.82, 25.72], [-2.36, 2.45, 24.59], [-4.24, 0.81, 23.08], [-2.36, 2.39, 21.94], [-4.62, 3.38, 21.08], [-4.24, 0.81, 20.59], [-2.43, 2.2, 19.32], [-5.65, -3.27, 33.66], [-3.77, -1.63, 32.57], [-6.12, -0.82, 31.83], [-5.65, -3.26, 30.96], [-3.77, -1.63, 29.92], [-5.65, -3.26, 28.36], [-3.77, -1.63, 27.23], [-6.12, -0.82, 26.47], [-5.65, -3.26, 25.72], [-3.77, -1.63, 24.59], [-5.65, -3.26, 22.97], [-3.81, -1.6, 21.94], [-6.27, -0.8, 21.08], [-5.65, -3.26, 20.21], [-3.95, -1.45, 19.32]], "largest_force_eV_per_A": 0.052}, "notes_on_the_results": {"warnings": ["The joined cell has rearranged, moving an atom of Ni in Ni₂In₃ by 1.2 Å, and another search could end elsewhere."]}, "run_times": ["structure search with the learned potential PET-MAD and D3 (101 atoms): 160 s on 16 vCPUs (AMD EPYC).", "r²SCAN+rVV10 relaxation of a slab in our DFT code, 5 runs (45 to 101 atoms): 61 to 887 s each on 16 vCPUs (AMD EPYC, Intel Xeon).", "r²SCAN+rVV10 single point of a slab in our DFT code, 5 runs (45 to 101 atoms): 44 to 339 s each on 16 vCPUs (AMD EPYC, Intel Xeon)."]}